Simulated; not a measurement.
{"material": "amorphous SiO₂/largely crystalline HfO₂ with an oxide layer of 50% Hg and 50% Yb", "family": "dipole layers between amorphous silica and largely crystalline hafnia", "design": {"dopant": "Yb", "codopant": "Hg", "share": 50}, "added_cations_1e14_per_cm2": {"Hg": 3.63, "Yb": 3.63}, "method": "Learned potentials made this structure. NEP89 quenched the two films, and PET-MAD relaxed them, and then, with every mass set to 25 u, melted the middle of the stack at 5000 K, held it at 3200 K for 4.5 ps, cooled it to 1400 K in 9 ps and then to 100 K, and relaxed it. r²SCAN in VASP at 420 eV (PAW, Γ point, dipole correction) then relaxed it for up to 12 steps, towards 0.12 eV/Å. Atoms tagged 0 stayed where the potentials put them, and those tagged 2 moved as one body. A threshold shift is the vacuum step of a blank, which is the same stack with a layer of HfO₂, less this stack's. The learned potential is poor for open 4f shells, so it melted Lu in place of Yb, and only the DFT relaxation tells the two apart. There Yb is trivalent, with its 4f electrons held in the core, so their levels are left out of the gap. Our DFT code has no PAW file of Eu, Gd or Yb with 4f in the core, so VASP calculated these cells. The undoped ones are our DFT code's.", "check_against_measurements": "This method missed its check: for six elements, differences between mean shifts were 0.32 V off, where 0.25 was allowed and predicting no change gives 0.44. That supports a large change's direction, and not its size. The other quantities are unchecked. No measured shift was compared for Hg. No measured shift was compared for Yb.", "limits": "There is no silicon channel, gate metal or fixed charge, and the layer was put at the interface by hand. The potentials have no explicit long-range electrostatics. PET-MAD's energies favour large dipoles more than r²SCAN's do, so it probably exaggerates differences between layers. The slab's free faces can set its gap. The melt's height is fixed by an assumed volume for each oxide, which the added thickness mostly repeats.", "note": "This is one small glass. Its step scatters from glass to glass by 0.6 to 1.2 V, depending on the layer, so only the mean of many is a prediction. A state's shares are of its weight inside VASP's PAW spheres, and another division would give other shares.", "zero_of_the_shifts": "The blank only adds HfO₂ to HfO₂, which should shift nothing, yet its vacuum step lies 0.26 ± 0.05 V from that of the stack with no layer, for an unknown cause. So the zero of these shifts is unsure by about that much, and those from the blank were mostly more negative than the measured ones.", "r2SCAN": {"vacuum_step_hafnia_less_silica_eV": -1.264, "slab_gap_eV": 1.782, "highest_filled_state_shares": {"O": 0.88, "Si": 0.0, "Hf": 0.04, "Hg": 0.08, "Yb": 0.01}, "lowest_empty_state_shares": {"O": 0.45, "Si": 0.01, "Hf": 0.04, "Hg": 0.46, "Yb": 0.04}, "threshold_shift_V": -0.739, "largest_force_left_eV_per_angstrom": 0.404, "dopants": {"Hg": {"effective_coordination_number": 2.94, "oxygen_bond_angstrom": 2.151, "share_of_its_oxygens_on_Si": 0.38, "share_of_its_oxygens_on_Hf": 0.54}, "Yb": {"effective_coordination_number": 5.2, "oxygen_bond_angstrom": 2.188, "share_of_its_oxygens_on_Si": 0.37, "share_of_its_oxygens_on_Hf": 0.63}}, "Si_O_Si_bridges": 44, "oxygens_on_one_Si": 9, "O_O_bonds": 0}, "structure_from_the_learned_potentials": {"cell_angstrom": [10.5, 10.5, 30.0], "elements": "O O Si O Si Si Si O O O O Si O O O O O O O Si O Si O Si O Si Si O O Si O Si O O O O O Si O O Si O Si Si O O Si O O O O Si Si O O O Si O Si O O O O O O O O Si O Si Si O Hf O O Hf O Hf O O Hf O Hf O O O O O Hf Hf O O Hf O O O O Hf O O Hf O O O O O O O Hf Hf O O O O Hf O Hf O Hf Hf O O Hf Hf Hf O O Hf O O Hf O Hf O O O O Hf O Hf O O O O Hg Yb O O O O O O O Hg O Yb O Yb Yb Hg O Hg", "tags": "011100011011011010010101011011011011110001000101111110110001100010011101221111111222212112211211212112111122122121222221122211212222211122112121111111111111111111", "positions_angstrom": [[1.367, 3.552, 9.349], [1.165, 5.468, 12.806], [6.817, 4.989, 9.899], [5.392, 3.979, 16.011], [2.68, 0.043, 7.554], [1.785, 3.06, 7.853], [7.221, 2.867, 6.238], [0.836, 4.838, 18.254], [9.112, 0.527, 10.459], [1.906, 1.447, 7.786], [7.072, 0.274, 13.976], [6.978, 9.166, 13.299], [5.672, 4.278, 8.941], [8.676, 8.963, 13.997], [7.71, 9.17, 11.792], [3.459, 10.0, 8.9], [10.028, 3.186, 11.227], [0.466, 3.497, 6.928], [2.461, 7.602, 8.88], [1.76, 2.336, 15.411], [6.526, 1.433, 5.837], [10.078, 8.864, 13.243], [8.234, 2.994, 7.59], [7.644, 10.398, 10.749], [9.153, 5.465, 6.86], [3.992, 8.753, 12.615], [6.818, 1.594, 13.034], [6.089, 9.77, 7.071], [8.1, 2.607, 13.024], [5.008, 2.616, 15.287], [8.081, 5.749, 9.179], [0.104, 10.451, 10.67], [1.366, 3.67, 14.58], [5.876, 3.805, 6.451], [1.224, 1.117, 14.461], [0.134, 9.976, 12.216], [3.831, 7.316, 13.317], [1.01, 2.794, 10.754], [10.291, 7.312, 8.173], [7.688, 7.738, 7.648], [4.943, 3.433, 7.762], [2.051, 3.192, 11.933], [8.811, 6.591, 7.981], [9.366, 3.856, 6.708], [3.839, 0.305, 6.406], [3.641, 8.506, 11.035], [5.399, 0.698, 6.803], [3.604, 4.53, 13.608], [10.18, 7.47, 12.437], [6.083, 6.052, 10.861], [5.421, 9.445, 12.675], [1.865, 10.114, 14.5], [10.207, 6.042, 13.199], [5.242, 8.067, 8.861], [7.509, 3.832, 10.813], [10.004, 6.384, 14.761], [3.756, 8.474, 9.432], [8.5, 3.417, 5.318], [6.584, 8.789, 8.238], [6.722, 1.062, 11.472], [2.942, 9.806, 13.36], [1.533, 9.385, 7.258], [3.312, 3.668, 7.551], [7.314, 9.8, 9.287], [5.575, 2.397, 13.742], [0.505, 9.265, 9.65], [5.182, 1.82, 7.993], [8.662, 3.673, 11.93], [9.014, 5.07, 12.673], [2.088, 4.215, 13.201], [1.046, 8.33, 8.436], [1.12, 1.198, 10.52], [8.439, 9.562, 23.147], [4.941, 0.498, 24.674], [4.01, 6.978, 19.302], [6.732, 4.768, 17.357], [1.836, 1.705, 20.497], [6.398, 3.262, 20.38], [9.039, 6.71, 20.192], [6.472, 5.279, 19.392], [10.422, 1.067, 20.789], [10.186, 5.43, 22.866], [1.434, 4.311, 23.151], [3.189, 0.174, 22.863], [3.187, 5.421, 22.856], [8.636, 9.726, 21.064], [10.189, 0.179, 22.855], [7.962, 1.681, 20.342], [1.851, 2.989, 18.843], [6.688, 6.897, 24.248], [1.436, 0.496, 24.676], [1.434, 4.308, 20.988], [5.352, 8.16, 18.367], [1.434, 2.938, 24.625], [6.548, 10.254, 18.467], [1.237, 6.613, 20.251], [4.933, 2.94, 24.629], [8.656, 2.247, 18.449], [3.186, 2.896, 22.669], [6.304, 6.785, 17.186], [6.772, 10.368, 20.392], [8.436, 5.75, 24.682], [2.334, 10.046, 16.067], [10.302, 2.842, 19.636], [10.03, 0.389, 18.99], [8.596, 8.873, 16.744], [10.187, 8.153, 22.668], [6.687, 8.151, 22.664], [7.194, 6.424, 20.771], [10.188, 6.9, 24.253], [4.938, 5.748, 24.67], [4.897, 4.513, 21.136], [10.189, 2.903, 22.668], [8.245, 4.424, 21.07], [3.188, 6.895, 24.244], [3.188, 8.147, 22.66], [10.189, 1.646, 24.249], [6.689, 0.178, 22.857], [6.689, 1.644, 24.253], [3.5, 0.474, 20.284], [8.003, 5.11, 15.919], [8.439, 0.496, 24.675], [1.438, 9.561, 23.146], [3.188, 1.644, 24.253], [10.229, 5.01, 19.976], [5.243, 1.573, 20.483], [8.437, 8.192, 24.621], [3.104, 5.591, 20.42], [4.937, 8.189, 24.618], [8.44, 2.938, 24.623], [4.937, 4.306, 23.15], [6.689, 5.426, 22.859], [8.438, 4.313, 23.153], [6.676, 2.878, 18.402], [5.138, 9.215, 16.581], [3.291, 4.292, 18.993], [1.44, 8.19, 24.619], [4.939, 9.56, 23.147], [4.933, 9.698, 21.099], [3.947, 0.263, 17.037], [1.44, 5.749, 24.677], [0.564, 8.447, 18.174], [6.683, 2.899, 22.672], [1.287, 9.88, 21.04], [4.846, 5.349, 12.245], [10.485, 8.352, 20.196], [0.621, 9.062, 14.525], [1.175, 2.338, 16.907], [5.518, 1.342, 16.176], [3.319, 1.573, 18.467], [8.742, 1.188, 16.772], [3.745, 9.644, 18.74], [6.543, 7.984, 14.319], [3.516, 6.947, 15.356], [3.394, 2.185, 15.448], [7.112, 10.355, 16.333], [8.752, 4.283, 18.275], [8.004, 7.225, 15.562], [10.311, 10.022, 17.023], [2.165, 7.219, 17.542], [6.656, 8.122, 19.9], [10.188, 4.978, 16.476]]}, "structure_after_r2SCAN": {"cell_angstrom": [10.5, 10.5, 30.0], "elements": "O O Si O Si Si Si O O O O Si O O O O O O O Si O Si O Si O Si Si O O Si O Si O O O O O Si O O Si O Si Si O O Si O O O O Si Si O O O Si O Si O O O O O O O O Si O Si Si O Hf O O Hf O Hf O O Hf O Hf O O O O O Hf Hf O O Hf O O O O Hf O O Hf O O O O O O O Hf Hf O O O O Hf O Hf O Hf Hf O O Hf Hf Hf O O Hf O O Hf O Hf O O O O Hf O Hf O O O O Hg Yb O O O O O O O Hg O Yb O Yb Yb Hg O Hg", "tags": "011100011011011010010101011011011011110001000101111110110001100010011101221111111222212112211211212112111122122121222221122211212222211122112121111111111111111111", "positions_angstrom": [[1.367, 3.552, 9.349], [1.329, 5.299, 12.738], [6.85, 4.954, 9.889], [5.598, 3.767, 15.882], [2.68, 0.043, 7.554], [1.785, 3.06, 7.853], [7.221, 2.867, 6.238], [1.438, 4.628, 18.137], [9.188, 0.552, 10.418], [1.906, 1.447, 7.786], [7.253, 0.132, 13.879], [7.177, 9.029, 13.186], [5.672, 4.278, 8.941], [8.871, 8.84, 13.942], [7.923, 9.108, 11.713], [3.459, 10.0, 8.9], [10.138, 3.127, 11.274], [0.466, 3.497, 6.928], [2.461, 7.602, 8.88], [1.953, 2.16, 15.402], [6.526, 1.433, 5.837], [10.268, 8.776, 13.158], [8.234, 2.994, 7.59], [7.752, 10.364, 10.7], [9.153, 5.465, 6.86], [4.129, 8.651, 12.593], [6.948, 1.478, 12.966], [6.089, 9.77, 7.071], [8.186, 2.541, 12.991], [5.177, 2.397, 15.191], [8.081, 5.749, 9.179], [0.17, 10.462, 10.649], [1.544, 3.482, 14.558], [5.876, 3.805, 6.451], [1.391, 0.928, 14.501], [0.232, 9.961, 12.187], [3.872, 7.286, 13.455], [1.105, 2.752, 10.746], [10.291, 7.312, 8.173], [7.688, 7.738, 7.648], [4.943, 3.433, 7.762], [2.215, 3.07, 11.894], [8.811, 6.591, 7.981], [9.366, 3.856, 6.708], [3.839, 0.305, 6.406], [3.693, 8.404, 11.045], [5.399, 0.698, 6.803], [3.749, 4.384, 13.623], [10.395, 7.377, 12.359], [6.125, 6.026, 10.862], [5.6, 9.251, 12.618], [2.086, 9.956, 14.435], [10.407, 5.941, 13.107], [5.242, 8.067, 8.861], [7.593, 3.818, 10.806], [10.288, 6.28, 14.69], [3.756, 8.474, 9.432], [8.5, 3.417, 5.318], [6.584, 8.789, 8.238], [6.79, 0.975, 11.424], [3.138, 9.799, 13.256], [1.533, 9.385, 7.258], [3.312, 3.668, 7.551], [7.314, 9.8, 9.287], [5.661, 2.211, 13.64], [0.505, 9.265, 9.65], [5.182, 1.82, 7.993], [8.754, 3.63, 11.915], [9.134, 5.03, 12.662], [2.246, 4.058, 13.178], [1.046, 8.33, 8.436], [1.217, 1.167, 10.488], [9.033, 9.151, 22.856], [5.535, 0.087, 24.383], [4.42, 6.675, 19.031], [7.004, 4.447, 17.16], [2.369, 1.348, 20.351], [6.997, 2.91, 20.101], [9.562, 6.356, 20.006], [7.007, 5.012, 19.092], [10.967, 0.699, 20.559], [10.78, 5.019, 22.574], [2.028, 3.9, 22.86], [3.783, -0.237, 22.571], [3.781, 5.011, 22.565], [9.212, 9.38, 20.781], [10.783, -0.232, 22.563], [8.519, 1.339, 20.004], [2.39, 2.739, 18.772], [7.282, 6.487, 23.956], [2.03, 0.085, 24.384], [2.07, 3.949, 20.702], [5.751, 8.047, 18.267], [2.028, 2.528, 24.334], [6.89, 9.963, 18.296], [1.788, 6.302, 20.155], [5.527, 2.529, 24.338], [9.338, 2.0, 18.187], [3.78, 2.485, 22.378], [6.232, 6.5, 16.87], [7.337, 10.071, 20.176], [9.029, 5.339, 24.39], [2.608, 9.773, 15.978], [10.858, 2.526, 19.526], [10.615, 0.082, 18.72], [8.81, 8.609, 16.649], [10.781, 7.742, 22.377], [7.281, 7.74, 22.373], [7.712, 6.091, 20.534], [10.782, 6.489, 23.962], [5.532, 5.338, 24.379], [5.533, 4.203, 20.869], [10.783, 2.492, 22.376], [8.775, 4.056, 20.788], [3.782, 6.484, 23.953], [3.782, 7.737, 22.369], [10.783, 1.236, 23.958], [7.283, -0.232, 22.566], [7.282, 1.234, 23.961], [4.044, 0.198, 20.141], [8.293, 4.961, 15.875], [9.033, 0.086, 24.384], [2.031, 9.151, 22.855], [3.782, 1.234, 23.962], [10.731, 4.673, 19.804], [5.828, 1.244, 20.281], [9.031, 7.781, 24.33], [3.668, 5.22, 20.291], [5.531, 7.779, 24.327], [9.034, 2.527, 24.332], [5.531, 3.896, 22.859], [7.282, 5.015, 22.568], [9.032, 3.903, 22.862], [7.3, 2.596, 18.112], [5.502, 9.022, 16.421], [3.898, 3.98, 18.833], [2.034, 7.779, 24.328], [5.533, 9.15, 22.855], [5.501, 9.318, 20.785], [4.244, 0.025, 16.881], [2.034, 5.338, 24.385], [0.798, 7.896, 17.835], [7.277, 2.489, 22.381], [1.834, 9.489, 20.765], [4.926, 5.215, 12.22], [10.954, 7.983, 20.016], [0.833, 8.916, 14.428], [1.46, 2.147, 16.924], [5.771, 1.132, 16.043], [3.814, 1.309, 18.344], [9.211, 0.878, 16.56], [4.128, 9.37, 18.568], [6.822, 7.732, 14.131], [4.848, 6.909, 15.241], [3.589, 1.964, 15.413], [7.473, 10.243, 16.189], [9.432, 4.015, 18.107], [8.329, 7.022, 15.39], [10.643, 9.635, 16.802], [2.65, 6.995, 17.899], [7.188, 7.748, 19.596], [10.685, 4.972, 16.401]]}, "run_times": ["melt and quench of 2 cells with the learned potential PET-MAD, 64 runs (162 atoms): 2,066 to 5,110 s each on 4 vCPUs (AMD EPYC, Intel Xeon).", "r²SCAN relaxation in VASP, 114 runs (162 atoms): 1,235 to 19,064 s each on 16 vCPUs (AMD EPYC, Intel Xeon).", "HSE06 single point in VASP, 3 runs (162 atoms): 1,603 to 1,974 s each on 16 vCPUs (AMD EPYC)."]}